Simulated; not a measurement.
{"formula": "Sr2Au6InAl", "space_group": "C2/m", "property": "Mössbauer parameters", "of": {"nucleus": "197Au"}, "method": {"name": "r²SCAN", "program": "dft", "known_error": "Those of linear gold(I) were 11 to 38% too small, and those of square-planar gold(III) up to 1.9 mm/s off, most of all where the measured one is near zero."}, "notes": ["Spin–orbit coupling is left out, which can move the gradients at and beside Au and In. In our tests it moved some heavy elements' by next to nothing, and Bi's in Bi₂Se₃ by over half.", "The line was fitted to shifts from −1.47 to +2.45 mm/s, so one outside that range may be further off."], "values": {"sites": {"Au1": {"isomer_shift_mm_per_s": null, "quadrupole_splitting_mm_per_s": -2.02, "Vzz_1e21_V_per_m2": -19.0, "asymmetry": 0.01, "Vzz_axis": "at 31° to its shortest bond (to Al)"}, "Au2": {"isomer_shift_mm_per_s": null, "quadrupole_splitting_mm_per_s": -1.8, "Vzz_1e21_V_per_m2": -16.7, "asymmetry": 0.28, "Vzz_axis": "at 35° to its shortest bond (to Al)"}}}, "structure": {"cell": {"a": 12.732, "b": 5.684, "c": 8.971, "beta": 131.93}, "sites": [["Sr", "4i", 0.2547, 0, 0.7991], ["Au", "4i", 0.2538, 0, 0.3914], ["Au", "8j", 0.0053, 0.2504, 0.2684], ["In", "2a", 0, 0, 0], ["Al", "2d", 0, 0.5, 0.5]], "relaxed_in": "r²SCAN", "starting_structure": "a calculated one from the Alexandria database"}, "ground_state": {"method": "r²SCAN", "program": "dft", "energy_above_hull_meV_per_atom": 91, "magnetic_order": "none"}, "notes_on_the_results": {"notes": ["The parameters are for atoms at rest. Velocities are for the γ ray of 77.3 keV. The splitting has the sign of eQVzz, for the ground level's tabulated quadrupole moment Q of +547 mb (Stone, IAEA, INDC(NDS)-0833, 2021). A site's number counts its element's sites in the structure's order.", "At Au1 the isomer shift comes out as +4.14 mm/s.", "At Au2 the isomer shift comes out as +3.73 mm/s.", "By Löwdin's projections in the DFT code, Au1's d orbitals hold 9.71 electrons, and dxy + dx²−y² − (dxz + dyz)/2 − dz² is +0.06, with z along the axis of Vzz; Au2's d orbitals hold 9.69 electrons, and dxy + dx²−y² − (dxz + dyz)/2 − dz² is +0.05, with z along the axis of Vzz. These counts move charge from anions to cations, so they compare only between sites with like neighbours, and to about 0.03 electron. A positive imbalance makes Vzz more positive, but uneven p orbitals, which aren't counted, often outweigh it.", "The isomer shift is against a source in Pt, from the density at the nucleus by a straight line that is fitted to the measured shifts of 12 sites. It misses those by nearly a fifth of their range, so the shift isn't given as a value."]}, "run_times": {"this_property": ["r²SCAN single point with electric field gradients (10 atoms, 1,620 k-points): 70 s on 16 vCPUs (Intel Xeon).", "r²SCAN single point with electric field gradients on a coarser k-mesh as a check (10 atoms, 864 k-points): 3.3 min on 4 vCPUs (Intel Xeon).", "r²SCAN single point (10 atoms, 384 k-points): 26 s on 16 vCPUs (Intel Xeon).", "Together these used 39 vCPU-minutes."]}}